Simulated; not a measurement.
{"formula": "Na3Tl3VI8", "space_group": "R-3m", "property": "electric field gradients and quadrupole couplings", "method": {"name": "r²SCAN+U+rVV10 (U = 1 eV on V)", "program": "dft", "known_error": "In our tests on 74 crystals, none a known magnet or with a U, 83 quadrupole couplings lay typically 10% from the measured ones, but small ones can be far off, and in four salts with nearly degenerate d orbitals Fe's Mössbauer splittings were mostly 1.6 to 3 times too large."}, "notes": ["The gradients are for atoms at rest. Vzz is the tensor's principal value of largest size. A coupling is the size of eQVzz/h, for the isotope's tabulated quadrupole moment Q (Stone, IAEA, INDC(NDS)-0833, 2021). A site's number counts its element's sites in the structure's order.", "Spin–orbit coupling is left out, which can move the gradients at and beside Tl and I. In our tests it moved some heavy elements' by next to nothing, and Bi's in Bi₂Se₃ by over half.", "We haven't compared a gradient at Tl with measurement, so the known error doesn't cover it.", "The gradients are those of the magnetic state, whose order, uneven filling of the orbitals or slight distortion can give a site a gradient or an asymmetry that the structure's symmetry forbids. Where it makes a site's atoms differ, the largest is given. An NQR line leaves out the hyperfine field of that order, which would split it.", "The remaining notes are on the crystal's structure and ground state.", "In our tests on five chlorides and bromides, the gap in r²SCAN with a U was up to 1.5 eV too narrow.", "With spin–orbit coupling a gap in r²SCAN+U+rVV10 is usually too narrow, so it needn't be nearer the real one than the gap without.", "r²SCAN+U+rVV10 can choose the wrong magnetic order, or give one to a crystal that really has none."], "caution": "The crystal's structure or ground state is in some doubt; see the notes after the results.", "values": {"sites": {"Na": {"Vzz_1e21_V_per_m2": 0.198, "asymmetry": 0.45, "isotope": "23Na", "quadrupole_coupling_size_MHz": 0.499, "highest_NQR_line_MHz": 0.258}, "Tl": {"Vzz_1e21_V_per_m2": -6.2, "asymmetry": 0.73}, "V": {"Vzz_1e21_V_per_m2": -0.025, "asymmetry": 0.05, "isotope": "51V", "quadrupole_coupling_size_MHz": 0.031, "highest_NQR_line_MHz": 0.007}, "I1": {"Vzz_1e21_V_per_m2": 4.87, "asymmetry": 0.0, "Vzz_axis": "along c", "isotope": "127I", "quadrupole_coupling_size_MHz": 81.0, "highest_NQR_line_MHz": 24.3}, "I2": {"Vzz_1e21_V_per_m2": 10.1, "asymmetry": 0.49, "Vzz_axis": "towards a neighbouring V", "isotope": "127I", "quadrupole_coupling_size_MHz": 169, "highest_NQR_line_MHz": 48.5}}}, "structure": {"cell": {"a": 9.076, "c": 24.224}, "sites": [["Na", "9d", 0.5, 0, 0.5], ["Tl", "9e", 0.5, 0, 0], ["V", "3b", 0, 0, 0.5], ["I", "6c", 0, 0, 0.2405], ["I", "18h", 0.1534, 0.8466, 0.5683]], "relaxed_in": "r²SCAN+U+rVV10 (U = 1 eV on V)", "starting_structure": "a calculated one from the Alexandria database"}, "ground_state": {"method": "r²SCAN+U+rVV10", "program": "dft", "energy_above_hull_meV_per_atom": 42, "magnetic_order": "antiferromagnetic", "kind_of_order_is_decided_in_this_method": false}, "notes_on_the_results": {"notes": ["By Löwdin's projections, I1's p orbital along the axis of Vzz holds 1.79 electrons, and the two across it 1.84 each on average; I2's p orbital along the axis of Vzz holds 1.80 electrons, and the two across it 1.83 each on average. These counts move charge from anions to cations, so they compare only between sites with like neighbours, and to about 0.03 electron. In our tests an imbalance of under 0.2 electron followed the gradient poorly.", "The remaining notes are on the crystal's structure and ground state.", "The magnetic order is undecided, since the lowest states are too close to rank with confidence. The spins lie 9.1 Å or more apart and hardly couple, so they would be paramagnetic at all but the lowest temperatures.", "The gap depends on the order: in r²SCAN+U+rVV10 and on the same k-points, another state, with a net moment of 3.0 μB per formula unit, has a gap that is 0.10 eV narrower.", "The ground state's band edges weren't searched for again with spin–orbit coupling, so its gap with that may be too wide."]}, "run_times": {"this_property": ["r²SCAN+U+rVV10 single point with electric field gradients (30 atoms, 32 k-points, spin-polarised): 2.7 min on 16 vCPUs (Intel Xeon).", "r²SCAN+U+rVV10 single point (30 atoms, 32 k-points, spin-polarised): 2.5 min on 16 vCPUs (Intel Xeon).", "Together these used 83 vCPU-minutes."]}}